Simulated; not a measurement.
{"material": "R-3c LaAlO₃(01-12) on Fm-3m Ni(100)", "what": "A dielectric film's permittivity, and the inverse capacitance of its ideal interface, calculated in r²SCAN+rVV10", "check_against_measurements": "The interface capacitance from this method failed its check against measurements, so it is only an ideal, abrupt interface's and shouldn't be taken for a real device's. On six measured capacitors it did worse than guessing, being about 60 m²/F too low for two of amorphous Al₂O₃, for which sapphire stood in, and from 7 too low to 9 too high for the others. The permittivities were far better than guessing, but also missed the bars that were set beforehand: the static one through a few crystals with soft modes, and the electronic one narrowly.", "cell": {"method": "Both lattices are from r²SCAN+rVV10 in VASP, and the electrode is strained to fit the film. This is the pair's smallest fit, whose faces needn't be those that would grow. The learned potential PET-MAD, with D3's dispersion, relaxed 32 placings and chose the endings and how the two lie. The potential has no spin, so it held the electrode rigid, with stand-ins for any Fe or Co. r²SCAN+rVV10 in our DFT code then relaxed the stack to 0.01 eV/Å, within any symmetry that it nearly had, and with the electrode's last 3 Å held where that potential left it. In DFT the electrode started as a ferromagnet. It wasn't searched for unstable modes, and nothing tests whether the two would react.", "film": {"bulk_lattice_lengths_A": [5.35, 5.35, 13.066], "atoms": 60, "thickness_between_outer_atoms_A": 22.9, "plane_at_the_interface_before_relaxing": "1 La and 1 O"}, "electrode": {"bulk_lattice_lengths_A": [3.469, 3.469, 3.469], "atoms": 30, "thickness_between_outer_atoms_A": 9.1, "plane_at_the_interface_before_relaxing": "5 Ni", "strain_in_the_plane": "−2.5% and −2.6%"}, "shortest_distance_across": "1.98 Å, from the electrode's Ni to the film's O"}, "definitions": "The permittivity is along the film's normal. For a film of thickness t, 1/C per area is t/(ε ε₀) plus this one interface's inverse capacitance, and a capacitor's other interface adds its own. t counts from where the film would begin if all its atoms had the density of its middle, and each Å by which that plane is moved into the film adds 11.29/ε m²/F. A negative value only means that the film acts thinner than t. The added oxide thickness is the same quantity in Å of SiO₂. The electrode's imperfect screening is included. A small part of that, the Fermi level's rise within its bands, was worked out from its levels outside the program. Here t counts from 1.75 Å above the electrode's highest atom. Our DFT code's own output counts t from the input's dielectric_boundary, midway between the two sides, and lacks that small part, so it prints another value.", "with_relaxed_ions": {"method": "r²SCAN+rVV10, on 5×5 k-points with 0.15 eV of Gaussian smearing. A charged sheet over the film draws in 3×10¹² electrons per cm², and the values come from a straight line through the potential's change in the film. The ions relax in its field, at 0 K, with the film free along its normal and in shear but clamped in its plane. Constant forces cancel those that the first relaxation left.", "program": "Our DFT code (PAW, 500 eV)", "known_error": "The permittivity was a median of 4% from measurements at room temperature, on 39 crystals, but four of the five measured above 30 came out 18 to 110% too high. The inverse capacitance failed its check, and in trials on about 40 stacks a thicker film, a tighter relaxation or an electrode's finer k-mesh moved it by up to 0.8 m²/F, but for one that then fell into another structure.", "warnings": ["Some of these results are doubtful; see the notes after them."], "moment_of_the_cell_bohr_magnetons": 21.4, "errors_from_the_lines_bend_and_any_leak_alone": {"permittivity": 0.5, "inverse_capacitance_m2_per_F": 0.1}, "static_permittivity": 26.2, "inverse_interface_capacitance_m2_per_F": 2.0, "added_oxide_thickness_A": 0.7, "notes_on_the_results": {"warnings": ["The gate stack's results may be inaccurate because the permittivity varies by 1.9% near the middle of the film. Use a thicker film of one material."]}}, "with_frozen_ions": {"method": "r²SCAN+rVV10, on 5×5 k-points with 0.15 eV of Gaussian smearing. A charged sheet over the film draws in 3×10¹² electrons per cm², and the values come from a straight line through the potential's change in the film. The ions are frozen.", "program": "Our DFT code (PAW, 500 eV)", "known_error": "The permittivity was 5% too high on average, against 36 measured crystals. This inverse capacitance wasn't compared with measurements. A k-mesh twice as fine moved it by up to 0.3 m²/F on ten electrodes. VASP repeated it within 0.5 on five of the six stacks that had a value in both codes.", "moment_of_the_cell_bohr_magnetons": 21.4, "errors_from_the_lines_bend_and_any_leak_alone": {"permittivity": 0.02, "inverse_capacitance_m2_per_F": 0.1}, "electronic_permittivity": 4.43, "inverse_interface_capacitance_m2_per_F": 2.3, "added_oxide_thickness_A": 0.8}, "bulk_crystal": {"method": "The dielectric response of the film's bulk crystal in r²SCAN+rVV10, along the film's normal, at 0 K and in a fixed cell", "program": "our DFT code", "known_error": "Against measurements, the electronic value was 5% too high on average (41 crystals). The static one was a median of 5% off (43), but up to 60% too high where a mode is soft, and over three times too high in rutile.", "pressure_at_this_lattice_GPa": 0.5, "static_permittivity": 25.7, "electronic_permittivity": 4.44}, "structure": {"about": "As relaxed above. The first 60 atoms are the film's.", "cell_in_the_plane_A": [[5.339, 0.0], [0.0, 5.35]], "symbols": "La O O O Al Al O O La La O O O O Al Al O O La La O O O O Al Al O O La La O O O O Al Al O O La La O O O O Al Al O O La La O O O O Al Al O O La O Ni Ni Ni Ni Ni Ni Ni Ni Ni Ni Ni Ni Ni Ni Ni Ni Ni Ni Ni Ni Ni Ni Ni Ni Ni Ni Ni Ni Ni Ni", "positions_A": "2.65 5.04 39.34; 2.65 2.90 39.62; 3.98 1.09 37.85; 1.33 1.10 37.85; 2.66 2.48 37.83; 5.32 -0.10 37.49; 1.31 3.94 37.56; 4.00 3.93 37.56; 5.32 2.57 35.89; 2.65 -0.13 35.75; 5.32 0.07 35.73; 2.66 2.36 35.86; 1.30 3.85 34.05; 3.97 3.89 34.04; 5.33 -0.13 33.88; 2.66 2.54 33.92; 4.01 1.23 33.77; 1.35 1.18 33.77; 2.66 -0.13 32.00; 5.33 2.54 32.03; 2.65 2.73 32.02; 5.34 5.05 32.01; 3.95 1.17 30.25; 1.28 1.25 30.24; 2.66 2.55 30.13; 5.33 -0.13 30.12; 1.37 3.93 29.99; 4.04 3.84 30.01; 5.33 2.55 28.24; 2.67 -0.13 28.23; 5.33 0.03 28.23; 2.68 2.39 28.23; 1.27 3.82 26.46; 3.95 3.94 26.44; 5.34 -0.12 26.34; 2.67 2.54 26.34; 4.07 1.27 26.23; 1.40 1.15 26.24; 2.68 -0.12 24.43; 5.35 2.55 24.46; 2.66 2.69 24.45; 5.36 5.08 24.45; 3.96 1.16 22.65; 1.28 1.27 22.64; 2.68 2.56 22.58; 5.35 5.22 22.55; 1.41 3.95 22.45; 4.07 3.83 22.48; 5.36 2.54 20.72; 2.69 5.21 20.56; 5.34 -0.03 20.62; 2.69 2.44 20.72; 1.34 3.83 18.83; 4.02 3.84 18.82; 5.36 -0.11 18.67; 2.69 2.53 18.94; 4.03 1.27 18.71; 1.35 1.27 18.73; 5.35 2.56 17.17; 0.03 5.15 16.71; 2.71 5.16 6.00; 3.25 3.56 7.78; 2.71 5.17 9.57; 3.25 3.57 11.35; 2.71 5.17 13.19; 3.23 3.52 14.83; 3.78 1.95 6.00; 4.32 0.35 7.78; 3.78 1.96 9.57; 4.31 0.35 11.34; 3.77 1.92 13.11; 4.25 0.28 15.14; 0.58 0.88 6.00; 1.11 4.63 7.78; 0.57 0.89 9.57; 1.11 4.63 11.34; 0.59 0.84 13.14; 1.17 4.71 15.13; 1.65 3.02 6.00; 2.18 1.42 7.78; 1.65 3.02 9.57; 2.18 1.42 11.35; 1.65 3.06 13.11; 2.20 1.47 14.84; 4.85 4.09 6.00; 0.04 2.49 7.78; 4.85 4.09 9.57; 0.04 2.49 11.37; 4.83 4.14 13.15; 0.04 2.49 14.67"}, "run_times": ["structure search with the learned potential PET-MAD and D3 (90 atoms): 205 s on 16 vCPUs (AMD EPYC).", "r²SCAN+rVV10 relaxation of the stack in our DFT code (90 atoms): 1,618 s on 16 vCPUs (AMD EPYC).", "r²SCAN+rVV10 gating of the stack with frozen ions in our DFT code (90 atoms): 1,054 s on 32 vCPUs (AMD EPYC).", "r²SCAN+rVV10 gating of the stack with relaxed ions in our DFT code (90 atoms): 3,260 s on 60 vCPUs (AMD EPYC).", "r²SCAN+rVV10 dielectric response of the bulk crystal in our DFT code (10 atoms): 48 s on 16 vCPUs (AMD EPYC)."]}